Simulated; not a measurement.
{"title": "Selective deposition: binding and first reactions of BuSH [butanethiol] on bare Cu(100)", "notation": "A star marks what is bound to the surface.", "series": [{"series": "Selective deposition: BuSH [butanethiol] on each surface", "what_changes": "the surface"}, {"series": "Selective deposition: each inhibitor on bare Cu(100)", "what_changes": "the inhibitor"}], "method": {"slab": "The slab was cut from the bulk crystal, with 4 atomic layers. The lowest 2 are held at the bulk's places. For this record DFT relaxed all but the 32 held atoms of the slab's 64 (Cu₆₄), in a periodic cell of 10.07 by 10.07 Å at 90° (1.01 nm²) that is 27.5 Å high.", "dft": "Plane-wave PAW DFT, with a cutoff of 510 eV (around which the plane waves fade out), a 4×4 mesh of k-points shifted from Γ by 0.5 and 0.5 of a step, Gaussian smearing of 0.2 eV and a dipole correction. Each gas is one molecule in a box, at the same cutoff. Structures were converged on r²SCAN+rVV10's own forces, to 0.03 eV/Å unless a doubt says otherwise, by our optimiser, in which a learned potential only chooses the next point. Each energy is then a single point with a search for lower electronic states, magnetic ones included. The values in optB88-vdW, rev-vdW-DF2 and RPBE are such single points on r²SCAN+rVV10's structures, and not those methods' own minima or saddles. RPBE has no dispersion term, so can put a state that dispersion binds, as it does a large adsorbed molecule, far too high.", "search_for_poses": "Poses of the whole molecule were proposed by the learned potential PET-MAD-S 1.6.0 and another learned potential, from 240 starts and by brief heating. DFT relaxed 6 of the lowest. The bound state is the lowest that stayed whole, of those and of the reactions' own starts, and a lower one may exist.", "search_for_reactions": "The sorts of reaction were chosen by rule, from the molecule's groups and the face's sites. Each was searched with the potential PET-MAD (PET-MAD-S 1.6, learned from r²SCAN without spin), with D3(BJ) added, from many docked starts at a few sites of each kind and from the lowest poses, by climbing from half-made bonds and by driving them. DFT followed the likeliest paths of the likeliest sorts, going by their tops and by how firmly their products are held. A product is its own path's, and a lower one may lie at another site. A saddle has a negative curvature in DFT, and was followed down on both sides. No barrier was searched for between the gas, the bound state and a path's own start. A lower path, or another reaction altogether, may exist.", "warnings": "The optimiser's points go through the program's interface for dynamics, which can warn of a trajectory's energy whenever the search jumps to an unrelated structure. A real change of electronic state at a given structure shows against its single point, and is then listed as a doubt.", "states": "All of these are r²SCAN+rVV10's, unless a key names another method. An atom's number is its place in the cell, and a bonded neighbour is any atom within about 1.3 times the sum of the covalent radii, which at a saddle can be a mere contact. Energies count from the surface before the step, with any arriving gas far away. An imaginary wavenumber is from DFT's curvature along a direction that the optimiser's model gave, so its size is a lower limit. Atoms' moments are Hirshfeld's. Where a molecule has no bound empty level, its LUMO is a state of its box. A d band's centre is taken from 10 eV below the Fermi level to 5 eV above. The dipole is the whole cell's, and is positive where its positive end is on top. Lists of vibrations hold the other atoms still, and so can give a smaller imaginary one. Positions are those of the molecule and the atoms that hold it, with the vacuum along +z."}, "known_errors": ["This method's transition states missed our check against measurements: r²SCAN+rVV10 put 18 of 19, mostly of small molecules on silicon and metals, lower against the gas than experiments do, and was off by 0.38 eV on average (76% of their mean size, or 3.7 decades in a rate at 250 °C), and rev-vdW-DF2 by 0.30 eV (59%). A second check judged r²SCAN+rVV10's mean errors by pass marks that we fixed beforehand. Its measurements are mostly of small molecules, and its desorptions mostly of weakly bound ones, near 200 K. The 55 free-energy barriers to desorption from metals were 22% off, mostly too high, which passes, but is no better than guessing one value for all (rev-vdW-DF2 was 30% off, mostly too low, and misses). Without Au and Ag r²SCAN+rVV10's error is 32%, which would miss. The 31 on bare oxides and graphite were 18% off, which passes (rev-vdW-DF2 was 29% off, and misses). The 20 prefactors of desorption were 1.5 decades off, mostly too high, which only just passes, but is no better than guessing one value for all. The 16 free-energy barriers to a first reaction on metals were 26% off, mostly too low, which misses (rev-vdW-DF2 was 26% off, mostly too low, and misses). The 14 free-energy barriers to a layer's decomposition on metals were 51% off, mostly too high, which misses, and is no better than guessing one value for all (rev-vdW-DF2 was 50% off, and misses). The worst was four times too high, in a perfect layer that left its fragments no free site, and 3 more layers gave no value. The 10 chances that a precursor reacts at a collision were 4.2 decades off, too high in 8, which misses, and is no better than guessing one value for all (rev-vdW-DF2 was 4.0 decades off, too high in 8, and misses). About half of those references are our estimates from the dose that saturates a face, whereas the calculation is for its best site. The 12 chances that H₂ or CH₄ reacts at a collision with a metal were 1.6 decades off, too high in 12, which passes (rev-vdW-DF2 was 1.0 decades off, too high in 10, and passes). The 43 full layers' densities were 27% off, which misses. On metals the outcome was right for 42 of 43 molecules that react on heating, and 18 of 27 that leave whole, which misses. Another 5 of its slowest cases hadn't ended. No rate was checked for a precursor of Mo, Ru or Hf, on a native oxide, or for any precursor on a layer.", "In r²SCAN+rVV10, 39 bound states moved by 0.02 eV on average (1% of the binding), and by 0.2 eV at most. The tops of 34 fastest reactions moved by 0.11 eV (11% of the barrier): four were lower by 0.1 to 0.5 eV, and three were higher, the worst by 0.8 and 1.2 eV. Once a slower reaction's top fell by 0.5 eV, which made it the fastest. Both searches share their potentials and their rules for sites, so they can miss the same path.", "Outside the rates, energies are electronic ones, extrapolated to no smearing, with no zero-point, thermal or entropy terms and no spin–orbit coupling. They hold for this slab and coverage, and the slab's size wasn't varied for this case.", "The face is one ideal slab, without steps, defects or impurities other than any that its description names, and it carries one such molecule in each cell.", "These are calculated steps on ideal slabs, and no forecast of whether or where a film grows, even where the methods agree. A rule that we built on such steps called 22 of 50 published cases of selective deposition rightly (44%), where always saying “no selectivity” gets 25."], "binding": {"value": {"quantity": "adsorption energy, which is negative where it binds. With its sign turned it's the barrier to desorption, if none lies in the way of adsorption", "eV": {"r²SCAN+rVV10": -1.25, "optB88-vdW": -1.08, "rev-vdW-DF2": -0.99, "RPBE": 0.11}, "agreement": "The slab's 3 methods with dispersion agree on the sign, and span 0.26 eV, or 21% of r²SCAN+rVV10's value. RPBE, without dispersion, has the opposite sign to r²SCAN+rVV10."}, "relaxed_poses_above_the_lowest_in_r²SCAN+rVV10_eV": "0.00, 0.00, 0.00, 0.00, 0.03, 0.03. These are the relaxations' own energies, before any search for a lower magnetic state.", "held_by": "1 bond between its S and the face's Cu", "shortest_distances_Å": {"its S to the face's Cu": 2.3}, "states": {"the surface alone": {"bonded_neighbours_Å": {"Cu49": "8 Cu at 2.49 to 2.52", "Cu61": "8 Cu at 2.48 to 2.52"}, "bader_charges_e": {"Cu49": -0.02, "Cu61": -0.02}, "work_function_eV": 4.66, "d_band_centres_from_the_fermi_level_eV": {"Cu49": -2.52, "Cu61": -2.52}, "dipole_e_Å": 0.01}, "the free molecule": {"bonded_neighbours_Å": {"S69": "H79 1.34, C68 1.82", "H75": "C67 1.09"}, "bader_charges_e": {"S69": 0.0, "H75": -0.01}, "homo_lumo_gap_eV": {"r²SCAN+rVV10": 5.37}}, "the bound molecule": {"bonded_neighbours_Å": {"Cu49": "S69 2.30, 8 Cu at 2.54 to 2.57", "Cu61": "8 Cu at 2.47 to 2.55", "S69": "H79 1.35, C68 1.84, Cu49 2.30", "H75": "C67 1.11"}, "bader_charges_e": {"Cu49": 0.11, "Cu61": -0.01, "S69": -0.01, "H75": -0.03, "sum over the atoms from the gas": 0.03}, "work_function_eV": 3.64, "dipole_e_Å": 0.57}}, "vibrations": {"method": "r²SCAN+rVV10, harmonic, with imaginary wavenumbers written as negative", "moving_atoms": "C4H10S", "zero_point_energy_less_the_reactants_eV": -0.01, "wavenumbers_per_cm": [3097, 3077, 3054, 3024, 3013, 2997, 2966, 2947, 2825, 2608, 1483, 1474, 1463, 1446, 1434, 1390, 1368, 1317, 1314, 1285, 1244, 1213, 1123, 1082, 1065, 1028, 939, 896, 845, 753, 701, 685, 438, 387, 330, 246, 199, 173, 146, 135, 95, 62, 45, 33, 16]}, "positions_Å": "Cu49 5.03 5.04 11.45; Cu61 2.49 5.04 11.30; C65 0.16 4.56 14.78; C66 1.48 3.81 14.81; C67 2.65 4.72 14.45; C68 3.99 4.00 14.50; S69 5.37 4.92 13.72; H70 0.14 5.38 15.51; H71 -0.01 5.00 13.79; H72 -0.68 3.90 14.99; H73 1.46 2.98 14.09; H74 1.65 3.37 15.80; H75 2.49 5.11 13.43; H76 2.68 5.60 15.10; H77 3.95 3.07 13.92; H78 4.28 3.76 15.52; H79 5.03 6.14 14.19"}, "reactions": [{"sort": "scission of its S–H bond", "equation": "BuSH → SBu* + H*, by S–H scission", "reacting_bonds": {"where_the_path's_search_began": "with the molecule's H brought to a Cu atom bonded to eight Cu, and its S to a Cu atom bonded to eight Cu", "bonds_to_break": ["S69–H79"], "pairs_that_the_search_drew_together": ["H79–Cu49", "S69–Cu52"]}, "outcome": "One saddle was found on the path. The product has a lower form, which a learned potential found and DFT relaxed, and the way to it wasn't calculated. The reaction energy is that form's.", "values": [{"quantity": "barrier, from the bound molecule to the highest saddle", "eV": {"r²SCAN+rVV10": 0.33, "optB88-vdW": 0.48, "rev-vdW-DF2": 0.41, "RPBE": 0.48}, "agreement": "The slab's 3 methods with dispersion span 0.15 eV, or 45% of r²SCAN+rVV10's value."}, {"quantity": "energy of the highest saddle, from the reactants apart", "eV": {"r²SCAN+rVV10": -0.92, "optB88-vdW": -0.6, "rev-vdW-DF2": -0.59, "RPBE": 0.6}, "agreement": "The slab's 3 methods with dispersion agree on the sign, and span 0.33 eV, or 36% of r²SCAN+rVV10's value. RPBE, without dispersion, has the opposite sign to r²SCAN+rVV10."}, {"quantity": "reaction energy with all the products on the surface, from the reactants apart", "eV": {"r²SCAN+rVV10": -2.46, "optB88-vdW": -1.86, "rev-vdW-DF2": -1.9, "RPBE": -0.73}, "agreement": "The slab's 3 methods with dispersion agree on the sign, and span 0.60 eV, or 24% of r²SCAN+rVV10's value. RPBE, without dispersion, has the same sign as r²SCAN+rVV10."}], "states": [{"state": "the path's start", "is": "a minimum", "energy_eV": -1.25, "lengths_Å": {"S69–H79": 1.35, "H79–Cu49": 3.21, "S69–Cu52": 2.29}, "bonded_neighbours_Å": {"Cu49": "8 Cu at 2.47 to 2.55", "Cu52": "S69 2.29, 8 Cu at 2.54 to 2.57", "S69": "H79 1.35, C68 1.84, Cu52 2.29", "H79": "S69 1.35"}, "bader_charges_e": {"Cu49": -0.04, "Cu52": 0.11, "S69": -0.01, "H79": -0.01, "sum over the atoms from the gas": 0.03}, "work_function_eV": 3.65, "dipole_e_Å": 0.57}, {"state": "the saddle", "is": "a saddle", "energy_eV": -0.92, "lengths_Å": {"S69–H79": 1.65, "H79–Cu49": 1.71, "S69–Cu52": 2.27}, "imaginary_wavenumber_per_cm": 783, "bonded_neighbours_Å": {"Cu49": "H79 1.71, 8 Cu at 2.49 to 2.61, S69 2.50", "Cu52": "S69 2.27, 8 Cu at 2.50 to 2.61", "S69": "H79 1.65, C68 1.85, Cu52 2.27, Cu49 2.50", "H79": "S69 1.65, Cu49 1.71"}, "bader_charges_e": {"Cu49": 0.12, "Cu52": 0.12, "S69": -0.25, "H79": -0.03, "sum over the atoms from the gas": -0.23}, "work_function_eV": 3.75, "dipole_e_Å": 0.5}, {"state": "the path's end", "is": "a minimum", "energy_eV": -2.26, "lengths_Å": {"S69–H79": 3.74, "H79–Cu49": 2.96, "S69–Cu52": 2.28}, "bonded_neighbours_Å": {"Cu49": "S69 2.28, 8 Cu at 2.45 to 2.63", "Cu52": "S69 2.28, 8 Cu at 2.46 to 2.62", "S69": "C68 1.85, Cu52 2.28, Cu49 2.28, Cu56 2.32, Cu53 2.33", "H79": "Cu50 1.64, Cu54 1.64"}, "bader_charges_e": {"Cu49": 0.14, "Cu52": 0.13, "S69": -0.5, "H79": -0.3, "sum over the atoms from the gas": -0.69}, "work_function_eV": 3.89, "dipole_e_Å": 0.42, "other_bonds_since_the_reactants": "Cu49–S69, Cu50–H79, Cu53–S69, Cu54–H79 and Cu56–S69 formed"}, {"state": "the settled product", "bonded_neighbours_Å": {"Cu49": "S69 2.29, 8 Cu at 2.45 to 2.63", "Cu52": "S69 2.28, 8 Cu at 2.45 to 2.63", "S69": "C68 1.85, Cu52 2.28, Cu49 2.29, Cu56 2.30, Cu53 2.31", "H79": "Cu50 1.86"}, "bader_charges_e": {"Cu49": 0.13, "Cu52": 0.12, "S69": -0.51, "H79": -0.3}, "work_function_eV": 3.81, "dipole_e_Å": 0.47}], "vibrations_at_its_top": {"method": "r²SCAN+rVV10, harmonic, with imaginary wavenumbers written as negative", "moving_atoms": "C4H10S", "zero_point_energy_less_the_reactants_eV": -0.14, "wavenumbers_per_cm": [3088, 3083, 3054, 3028, 3027, 3000, 2981, 2927, 2824, 1488, 1482, 1470, 1443, 1426, 1392, 1355, 1313, 1296, 1282, 1218, 1210, 1107, 1073, 1066, 1039, 1026, 909, 902, 765, 734, 667, 608, 397, 335, 262, 222, 164, 152, 129, 95, 77, 55, 43, 20, -783]}, "positions_Å": {"the saddle": "Cu49 5.05 5.07 11.39; Cu52 4.99 2.46 11.43; C65 0.50 4.16 14.77; C66 1.93 4.18 15.28; C67 2.94 3.96 14.16; C68 4.38 4.00 14.60; S69 5.62 3.57 13.31; H70 0.34 4.96 14.04; H71 0.27 3.22 14.27; H72 -0.22 4.30 15.58; H73 2.07 3.41 16.05; H74 2.14 5.14 15.77; H75 2.73 3.00 13.67; H76 2.78 4.74 13.39; H77 4.57 3.28 15.40; H78 4.66 5.00 14.97; H79 6.21 4.96 12.63", "the settled product": "Cu49 4.99 5.09 11.38; Cu50 5.05 7.59 11.34; Cu52 4.99 2.46 11.38; Cu53 7.61 5.10 11.41; Cu56 7.60 2.46 11.40; C65 2.15 4.32 14.87; C66 3.62 4.62 14.66; C67 4.51 3.40 14.87; C68 5.98 3.63 14.56; S69 6.27 3.77 12.74; H70 1.81 3.54 14.18; H71 1.96 3.96 15.89; H72 1.53 5.20 14.70; H73 3.95 5.43 15.32; H74 3.76 5.00 13.63; H75 4.44 3.08 15.92; H76 4.14 2.56 14.26; H77 6.61 2.80 14.89; H78 6.35 4.56 15.00; H79 6.29 8.81 11.99"}}, {"sort": "scission of its C–S bond", "equation": "BuSH → SH* + C₄H₉*", "reacting_bonds": {"where_the_path's_search_began": "over one Cu atom", "bonds_to_break": ["C68–S69"], "pairs_that_the_search_drew_together": ["C68–Cu60", "S69–Cu60"]}, "outcome": "One saddle was found on the path. The product has a lower form, which a learned potential found and DFT relaxed, and the way to it wasn't calculated. The reaction energy is that form's.", "values": [{"quantity": "barrier, from the bound molecule to the highest saddle", "eV": {"r²SCAN+rVV10": 0.86, "optB88-vdW": 1.0, "rev-vdW-DF2": 0.97, "RPBE": 1.05}, "agreement": "The slab's 3 methods with dispersion span 0.14 eV, or 16% of r²SCAN+rVV10's value."}, {"quantity": "energy of the highest saddle, from the reactants apart", "eV": {"r²SCAN+rVV10": -0.39, "optB88-vdW": -0.09, "rev-vdW-DF2": -0.03, "RPBE": 1.16}, "agreement": "The slab's 3 methods with dispersion agree on the sign, and span 0.36 eV, or 92% of r²SCAN+rVV10's value. RPBE, without dispersion, has the opposite sign to r²SCAN+rVV10."}, {"quantity": "reaction energy with all the products on the surface, from the reactants apart", "eV": {"r²SCAN+rVV10": -1.84, "optB88-vdW": -1.21, "rev-vdW-DF2": -1.22, "RPBE": 0.18}, "agreement": "The slab's 3 methods with dispersion agree on the sign, and span 0.63 eV, or 34% of r²SCAN+rVV10's value. RPBE, without dispersion, has the opposite sign to r²SCAN+rVV10."}], "states": [{"state": "the saddle", "is": "a saddle", "energy_eV": -0.39, "lengths_Å": {"C68–S69": 2.53, "C68–Cu60": 3.33, "S69–Cu60": 2.54}, "imaginary_wavenumber_per_cm": 231, "bonded_neighbours_Å": {"Cu60": "8 Cu at 2.43 to 2.62, S69 2.54", "C68": "H77 1.08, H78 1.09, C67 1.48", "S69": "H79 1.36, Cu56 2.34, Cu55 2.35, Cu59 2.36, Cu60 2.54"}, "bader_charges_e": {"Cu60": 0.06, "C68": -0.06, "S69": -0.39, "sum over the atoms from the gas": -0.36}, "moments_muB": {"cell": 0.55, "Cu60": 0.0, "C68": 0.43, "S69": 0.01}, "work_function_eV": 3.84, "dipole_e_Å": 0.45, "other_bonds_since_the_reactants": "Cu55–S69, Cu56–S69 and Cu59–S69 formed"}, {"state": "the settled product", "bonded_neighbours_Å": {"Cu60": "S69 2.30, 8 Cu at 2.44 to 2.66", "C68": "H77 1.11, H78 1.11, C67 1.53, Cu53 2.13, Cu57 2.14", "S69": "H79 1.36, Cu60 2.30, Cu56 2.31, Cu59 2.32, Cu55 2.33"}, "bader_charges_e": {"Cu60": 0.13, "C68": -0.33, "S69": -0.5}, "work_function_eV": 3.89, "dipole_e_Å": 0.42}]}], "other_sorts_that_were_searched": [{"sort": "scission of one of its C–H bonds", "equation": "BuSH → C₄H₉S* + H*, by C–H scission", "outcome": "The potential ranked it behind those above, so DFT didn't follow it."}], "rates": {"about": "Rates are by transition-state theory, from each named method's energies on r²SCAN+rVV10's structures, with a value for each temperature. The spread is the range of the methods' logarithms. rev-vdW-DF2 and optB88-vdW are close kin, so their agreement shows little. Gases are ideal, with their translation, rigid rotation, symmetry number and spin. Calculated vibrations are r²SCAN+rVV10's harmonic ones, of the whole molecule and of the surface's light atoms that it engages. A small imaginary one counts as real, and any under 50 cm⁻¹ is raised to that. Estimated vibrations come from a rule of ours, which turns a gas's rigid motions into soft vibrations and is fitted to calculated ones, so their prefactors are only typical ones. On 919 calculated states, most of them outside that fit, it misses the free energy's thermal part by 12% on average (about 13-fold in a rate at 280 °C), and by far more with bulky ligands, so it's shifted to match a like calculated state where there is one. Every site is taken to cover 0.2 nm², to match the calculated one, to ignore its neighbours and to trap each molecule that strikes it while it's empty. Desorption follows from that by detailed balance. “At once” marks a constant over kT/h, about 10¹³ s⁻¹, where this theory fails and no spread is given. A reaction's rate is how fast an unreacted site is converted for good, if that were its only reaction. A product can fall back until its by-product leaves, or until a further step uses it up, which is assumed to take a second. Only the time that a site spends unreacted is counted, so a rate can exceed that step's. An H atom that splits off an arriving molecule on a metal is assumed not to return. The rate includes the wait for a molecule, so it can't exceed the collisions, and methods that all reach that limit may still differ on the barrier. Tunnelling, other conformers and a weakly bound molecule's free gliding are left out, so the spread isn't the whole error. These are single steps on an ideal face, and not rates of growth.", "celsius": [150, 250, 350, 450], "gas_pressure_Pa": 10, "log10_collisions_with_a_site_per_second": [4.4, 4.4, 4.3, 4.3], "the_whole_molecule": {"vibrations": "calculated", "entropy_of_adsorption_J_per_mol_K_at_250_C_and_1_bar": -175, "desorption": {"log10_prefactor_per_second_at_250_C": 17.3, "arrhenius_activation_energy_eV_at_250_C": {"r²SCAN+rVV10": 1.18, "rev-vdW-DF2": 0.92, "optB88-vdW": 1.01}, "log10_rate_constant_per_second": {"r²SCAN+rVV10": [3.2, 5.9, 7.8, 9.0], "rev-vdW-DF2": [6.3, 8.4, 9.8, 10.8], "optB88-vdW": [5.2, 7.5, 9.1, 10.2], "spread": [3.1, 2.5, 2.0, 1.8]}}, "log10_share_of_sites_taken_if_it_did_not_react": {"r²SCAN+rVV10": [0.0, -1.6, -3.4, -4.7], "rev-vdW-DF2": [-1.9, -4.0, -5.5, -6.5], "optB88-vdW": [-0.8, -3.2, -4.7, -5.9], "spread": [1.9, 2.4, 2.1, 1.8]}}, "reactions": [{"equation": "BuSH → SBu* + H*, by S–H scission", "note": "By r²SCAN+rVV10 at 450 °C its H could return within a second, so its rate holds only if that H is carried off.", "vibrations": "calculated", "over_its_transition_state_from_the_bound_molecule": {"log10_prefactor_per_second_at_250_C": 13.1, "arrhenius_activation_energy_eV_at_250_C": {"r²SCAN+rVV10": 0.22, "rev-vdW-DF2": 0.3, "optB88-vdW": 0.38}, "log10_rate_constant_per_second": {"r²SCAN+rVV10": [10.5, 11.0, 11.3, 11.6], "rev-vdW-DF2": [9.5, 10.2, 10.7, 11.0], "optB88-vdW": [8.6, 9.5, 10.1, 10.5], "spread": [1.9, 1.5, 1.2, 1.1]}}, "log10_reverse_rate_constant_per_second": {"r²SCAN+rVV10": [-4.7, -1.2, 1.2, 2.9], "rev-vdW-DF2": [-1.9, 1.0, 3.0, 4.5], "optB88-vdW": [-1.3, 1.5, 3.5, 4.9], "spread": [3.4, 2.7, 2.3, 2.0]}, "log10_chance_that_a_colliding_molecule_reacts_before_it_leaves": {"r²SCAN+rVV10": [0.0, 0.0, 0.0, 0.0], "rev-vdW-DF2": [0.0, 0.0, -0.1, -0.2], "optB88-vdW": [0.0, 0.0, 0.0, -0.2], "spread": [0.0, 0.0, 0.1, 0.2]}, "log10_rate_per_site_per_second_if_it_were_the_only_reaction": {"r²SCAN+rVV10": [4.4, 4.4, 4.3, 4.3], "rev-vdW-DF2": [4.4, 4.4, 4.3, 4.1], "optB88-vdW": [4.4, 4.4, 4.3, 4.1], "spread": [0.0, 0.0, 0.0, 0.2]}}, {"equation": "BuSH → SH* + C₄H₉*", "note": "By r²SCAN+rVV10 at 350 °C its product mostly falls back, so its rate rests on the assumed further step, and would be higher if that is quicker, as when its parts move apart on the metal or one of them desorbs.", "vibrations": "calculated and estimated", "over_its_transition_state_from_the_bound_molecule": {"log10_prefactor_per_second_at_250_C": 13.1, "log10_rate_constant_per_second": {"r²SCAN+rVV10": [3.4, 5.3, 6.5, 7.5], "rev-vdW-DF2": [2.2, 4.3, 5.7, 6.8], "optB88-vdW": [1.9, 4.0, 5.5, 6.5], "spread": [1.5, 1.3, 1.0, 1.0]}}, "log10_rate_per_site_per_second_if_it_were_the_only_reaction": {"r²SCAN+rVV10": [3.4, 3.5, 1.3, -0.7], "rev-vdW-DF2": [0.3, -1.8, -3.7, -5.0], "optB88-vdW": [0.6, -1.9, -3.7, -5.0], "spread": [3.1, 5.4, 5.0, 4.3]}}]}, "run_times": ["placing of the adsorbate's starts, by geometry alone: 4 s on 4 vCPUs (AMD EPYC).", "relaxations with a learned potential, and not DFT, 2 runs (79 atoms): 1 to 22 s each on one shared H100.", "anneals by molecular dynamics, and relaxations with a learned potential, and not DFT, 3 runs (79 atoms): 34 to 77 s each on one shared H100.", "search for poses with the learned potential PET-MAD-S 1.6.0 and D3 (79 atoms): 995 s on 16 vCPUs (AMD EPYC).", "r²SCAN+rVV10 relaxation, with the learned potential PET-MAD choosing the steps, 9 runs (64 to 79 atoms): 87 to 1,507 s each on 16 vCPUs (AMD EPYC).", "r²SCAN+rVV10 single point, with a search for lower electronic states, 10 runs (64 to 79 atoms): 551 to 2,828 s each on 16 vCPUs (AMD EPYC, Intel Xeon).", "r²SCAN+rVV10 relaxation of a molecule in the DFT code, with the learned potential PET-MAD choosing the steps (15 atoms): 24 s on 8 vCPUs (AMD EPYC).", "r²SCAN+rVV10 single point of a molecule in the DFT code, with a search for lower electronic states (15 atoms): 36 s on 8 vCPUs (AMD EPYC).", "search for the step's paths with the learned potential PET-MAD and D3(BJ), 3 runs (79 atoms): 2,487 to 3,105 s each on 16 vCPUs (AMD EPYC).", "r²SCAN+rVV10 search for saddles and their ends in the DFT code, with the learned potential PET-MAD choosing the steps, 3 runs (79 atoms): 2,550 to 23,892 s each on 32 vCPUs (AMD EPYC).", "rev-vdW-DF2 single point, with a search for lower electronic states, 4 runs (64 to 79 atoms): 247 to 1,134 s each on 16 vCPUs (AMD EPYC, Intel Xeon).", "optB88-vdW single point, with a search for lower electronic states, 4 runs (64 to 79 atoms): 257 to 1,138 s each on 16 vCPUs (AMD EPYC, Intel Xeon).", "RPBE single point, with a search for lower electronic states, 4 runs (64 to 79 atoms): 240 to 791 s each on 16 vCPUs (AMD EPYC, Intel Xeon).", "rev-vdW-DF2 single point of a molecule in the DFT code, with a search for lower electronic states (15 atoms): 18 s on 8 vCPUs (AMD EPYC).", "optB88-vdW single point of a molecule in the DFT code, with a search for lower electronic states (15 atoms): 19 s on 8 vCPUs (AMD EPYC).", "RPBE single point of a molecule in the DFT code, with a search for lower electronic states (15 atoms): 11 s on 8 vCPUs (AMD EPYC).", "rev-vdW-DF2 single points on 3 structures in the DFT code, with a search for lower electronic states (79 atoms): 5,461 s on 16 vCPUs (Intel Xeon).", "optB88-vdW single points on 3 structures in the DFT code, with a search for lower electronic states (79 atoms): 3,746 s on 16 vCPUs (Intel Xeon).", "RPBE single points on 3 structures in the DFT code, with a search for lower electronic states (79 atoms): 3,292 s on 16 vCPUs (Intel Xeon).", "r²SCAN+rVV10 single point, with a search for lower electronic states, 3 runs (79 atoms): 372 to 395 s each on 32 vCPUs (AMD EPYC).", "rev-vdW-DF2 single points on 3 structures in the DFT code, with a search for lower electronic states (79 atoms): 2,094 s on 32 vCPUs (Intel Xeon).", "optB88-vdW single points on 3 structures in the DFT code, with a search for lower electronic states (79 atoms): 723 s on 32 vCPUs (AMD EPYC).", "RPBE single points on 3 structures in the DFT code, with a search for lower electronic states (79 atoms): 773 s on 32 vCPUs (AMD EPYC).", "r²SCAN+rVV10 force constants by finite differences in the DFT code, 6 runs (79 atoms): 2,117 to 8,257 s each on 16 vCPUs (AMD EPYC, Intel Xeon).", "r²SCAN+rVV10 force constants by finite differences in the DFT code (15 atoms): 335 s on 8 vCPUs (AMD EPYC)."]}